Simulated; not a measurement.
{"formula": "ZnVO3", "space_group": "P-1", "property": "effective masses", "method": {"name": "r²SCAN+U without spin–orbit coupling or phonons, as the bare bands' conductivity masses, averaged over each edge's carriers at 300 K", "program": "The DFT code and BoltzTraP2 26.3.1"}, "notes": ["A carrier's mass is the harmonic mean over directions.", "The distance to the next band is the least at one k-point, among the states within 0.1 eV of the edge.", "A density-of-states mass is that of one band with both spins which would hold as many carriers.", "The moments are held in their order, which a real crystal may have lost at 300 K. Another order, even of nearly the same energy, can halve or double a heavy mass.", "Values are capped at 50 mₑ. A heavier mass is only rough, and the interpolation's noise can make it far too light.", "These masses can depend strongly on the U, and with the same U two codes differed by a quarter in one of our tests. Real carriers in such a crystal may hop as small polarons, which are left out.", "Coordinates of k are in the reciprocal axes of the conventional cell.", "The remaining notes are on the crystal's structure and ground state.", "r²SCAN+U can choose the wrong magnetic order, or give one to a crystal that really has none.", "A U can give moments to a compound with one d electron that really has none, as it does the metal SrVO₃, and VO₂, whose ions really pair."], "caution": "Some of these results are doubtful; see the notes after them.", "values": {"electron_mass_mₑ": 8.5, "electron_masses_by_direction_mₑ": {"at 7° from [11−1]": 3.9, "at 19° from [011]": 16, "at 20° from [1−11]": 28}, "electron_density_of_states_mass_mₑ": 9.2, "effective_density_of_conduction_states_at_300_K_per_cm3": 7e+20, "conduction_bottom_at": "near k = (0.31, 0.25, 0.2)", "distance_to_the_next_conduction_band_of_its_spin_eV": 0.14, "distance_to_the_conduction_bottom_of_the_other_spin_eV": 0.62, "hole_mass_mₑ": 6.6, "hole_masses_by_direction_mₑ": {"at 16° from a": 3.0, "at 17° from [1−10]": 9.8, "at 3° from the normal to the ab plane": "over 50"}, "hole_density_of_states_mass_mₑ": 5.9, "effective_density_of_valence_states_at_300_K_per_cm3": 3.6e+20, "valence_top_at": "zone-boundary point k = (0.5, 0.5, 0)", "distance_to_the_next_valence_band_of_its_spin_eV": 0.26, "distance_to_the_valence_top_of_the_other_spin_eV": 1.87}, "structure": {"cell": {"a": 5.367, "b": 5.481, "c": 5.736, "alpha": 66.36, "beta": 65.74, "gamma": 68.37}, "sites": [["Zn", "2i", 0.0652, 0.4159, 0.2486], ["V", "2i", 0.2453, 0.9093, 0.1002], ["O", "2i", 0.0494, 0.7724, 0.956], ["O", "2i", 0.1964, 0.6537, 0.3959], ["O", "2i", 0.4051, 0.1369, 0.1559]], "relaxed_in": "r²SCAN+U (U = 1 eV on V)", "starting_structure": "a calculated one from the Alexandria database"}, "ground_state": {"method": "r²SCAN+U", "program": "dft", "energy_above_hull_meV_per_atom": 104, "magnetic_order": "ferromagnetic", "kind_of_order_is_decided_in_this_method": false}, "notes_on_the_results": {"notes": ["Holes, whose edge lies at the zone-boundary point k = (0.5, 0.5, 0): 2.98 mₑ at 16° from a, 9.83 at 17° from [1−10] and 57 at 3° from the normal to the ab plane, with a harmonic mean of 6.59. Their density-of-states mass, that of one band with both spins which would hold as many carriers as all their valleys do, is 5.88 mₑ. At the edge's own wavevector, the next band of its spin lies 0.43 eV lower. Among the states within 0.1 eV of the edge, that vertical distance falls to about 0.26 eV. The other spin's edge lies about 1.87 eV lower.", "The gap of these bands, 1.43 eV, is well under HSE06's, 3.03, but HSE06 can overstate the gaps of such compounds, so either may be the nearer.", "The remaining notes are on the crystal's structure and ground state.", "Another structure of this formula, one built by analogy with a form of MgVO₃, in space group Cmcm, lies 99 meV per atom below the crystal.", "The magnetic order is undecided, since the lowest states are too close to rank with confidence.", "The gap depends on the order: in r²SCAN+U and on the same k-points, another state, with opposed spins and no net moment, has a gap that is 0.26 eV wider."], "on_the_method": {"known_error": "We have no test on magnets or on bands as narrow as its electrons' and holes', whose masses depend strongly on the functional and the U, and whose real carriers often hop as small polarons."}}, "run_times": {"this_property": ["r²SCAN+U single point with band energies, 5 runs (10 atoms, 288 k-points, spin-polarised): from 10 s (bands at 1 k-point) to 29 s (bands at 320 k-points) on 16 vCPUs (AMD EPYC), summing to 1.8 min.", "BoltzTraP2, band interpolation and Boltzmann transport (10 atoms, 4 bands, 461 irreducible k-points): 5 s on 4 vCPUs (AMD EPYC).", "Together these used 29 vCPU-minutes."]}}